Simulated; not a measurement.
{"formula": "MoRu3", "space_group": "Pmm2", "property": "shifts of the vibrations at Γ with pressure", "method": {"name": "harmonic modes at Γ, from force constants by perturbation theory in r²SCAN, in cells with 2% less and more volume, with the shape and atoms relaxed", "program": "The DFT code, with our own scripts for the modes and their slopes", "known_error": "In our only test on a metal, Sb, the slope was nearly twice the measured one, while in 14 insulators without moments, half of 62 measured slopes, all under 10 cm⁻¹ per GPa, were met within 0.4."}, "notes": ["A Grüneisen parameter is −d ln ν/d ln V, and a slope is that times the frequency over the bulk modulus, both at zero pressure and 0 K.", "In our tests, two codes' Grüneisen parameters differed by up to 0.15 for lines above 170 cm⁻¹, and mostly by up to 0.4 for those from 90 to 150, and none under 90 was compared. For a line near 90 cm⁻¹ that pressure softens fast, they were −5.9 and −4.4.", "In our tests on 20 non-magnetic metals in r²SCAN, 1.5 times the k-points along each axis changed the highest line's Grüneisen parameter by 3% or less in 18, and by 10 and 14% in the other two.", "The k-points can move a metal's low modes far: in our tests a denser mesh raised one by half in one metal, and made a large imaginary one real in another."], "caution": "Some of these results are doubtful; see the notes after them.", "values": {"highest_mode_slope_cm-1_per_GPa": 1.9, "highest_mode_gruneisen_parameter": 2.6, "least_gruneisen_parameter_of_modes_from_50_cm-1": 1.4, "modes": [{"frequency_cm-1": 129, "symmetry": "B1", "allowed_in": "Raman and infrared", "gruneisen_parameter": 2.1, "slope_cm-1_per_GPa": 0.9, "kinetic_energy_and_motion": "Ru 59%, Mo 41%"}, {"frequency_cm-1": 144, "symmetry": "B2", "allowed_in": "Raman and infrared", "gruneisen_parameter": 2.5, "slope_cm-1_per_GPa": 1.1, "kinetic_energy_and_motion": "Ru 62%, Mo 38%"}, {"frequency_cm-1": 160, "symmetry": "B1", "allowed_in": "Raman and infrared", "gruneisen_parameter": 1.8, "slope_cm-1_per_GPa": 0.9, "kinetic_energy_and_motion": "Ru 76%, Mo 24%"}, {"frequency_cm-1": 168, "symmetry": "A1", "allowed_in": "Raman and infrared", "gruneisen_parameter": 1.4, "slope_cm-1_per_GPa": 0.8, "kinetic_energy_and_motion": "Ru 79%, Mo 21%"}, {"frequency_cm-1": 185, "symmetry": "B2", "allowed_in": "Raman and infrared", "gruneisen_parameter": 3.0, "slope_cm-1_per_GPa": 1.8, "kinetic_energy_and_motion": "Ru 65%, Mo 35%"}, {"frequency_cm-1": 189, "symmetry": "A1", "allowed_in": "Raman and infrared", "gruneisen_parameter": 3.49, "slope_cm-1_per_GPa": 2.1, "kinetic_energy_and_motion": "Ru 99%"}, {"frequency_cm-1": 202, "symmetry": "B1", "allowed_in": "Raman and infrared", "gruneisen_parameter": 2.05, "slope_cm-1_per_GPa": 1.3, "kinetic_energy_and_motion": "Ru 90%"}, {"frequency_cm-1": 213, "symmetry": "B2", "allowed_in": "Raman and infrared", "gruneisen_parameter": 3.24, "slope_cm-1_per_GPa": 2.2, "kinetic_energy_and_motion": "Ru 97%"}, {"frequency_cm-1": 231, "symmetry": "A1", "allowed_in": "Raman and infrared", "gruneisen_parameter": 2.6, "slope_cm-1_per_GPa": 1.9, "kinetic_energy_and_motion": "Mo 55%, Ru 45%"}], "bulk_modulus_GPa": 316, "percent_change_of_axes_for_1_percent_of_volume": {"a": 0.36, "b": 0.3, "c": 0.35}}, "structure": {"cell": {"a": 2.746, "b": 4.328, "c": 4.708}, "sites": [["Mo", "1a", 0, 0, 0], ["Ru", "1b", 0, 0.5, 0.3373], ["Ru", "1c", 0.5, 0, 0.4903], ["Ru", "1d", 0.5, 0.5, 0.8324]], "relaxed_in": "r²SCAN", "starting_structure": "a calculated one from the Alexandria database"}, "ground_state": {"method": "r²SCAN", "program": "dft", "energy_above_hull_meV_per_atom": 36, "magnetic_order": "none"}, "notes_on_the_results": {"notes": ["If it's really a metal, free electrons largely hide the infrared lines.", "A separate calculation of its harmonic spectrum, by frozen waves, found no imaginary mode at its own wavevectors.", "The remaining notes are on the crystal's structure and ground state.", "The crystal lies 36 meV per atom above another structure of this formula, one from the Materials Project in space group P6_3/mmc."]}, "run_times": {"this_property": ["r²SCAN relaxation in a fixed cell, 6 runs (4 atoms, 3,740 k-points): from 11 s (4 steps) to 29 s (3 steps) on 16 vCPUs, summing to 2.1 min.", "r²SCAN DFPT Γ-point phonons with their ground state, 3 runs (4 atoms, 3,520 k-points): 12 to 13 min each on 16 vCPUs (Intel Xeon), summing to 37 min.", "Together these used 11 vCPU-hours."]}}